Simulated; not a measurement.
{"formula": "Ba2HfF8", "space_group": "Cm", "property": "refractive index and optical absorption", "method": {"name": "r²SCAN by independent particles, moved to HSE06's gap, without excitons, local fields, phonons or spin–orbit coupling", "program": "dft", "known_error": "In our tests on 54 crystals with direct gaps over 1.2 eV, it missed the refractive index measured below the gap by 3% on average, while Abbe numbers were about a quarter too high, and absorption near the edge was often only half the measured."}, "notes": ["The onsets rest on HSE06's gap, which is too narrow in such halides, and leave out excitons, which lower a real edge and so take back part of that error. In our tests on five, that gap lay from 1.5 eV under the measured edge of absorption to 0.3 above it.", "The remaining notes are on the crystal's structure and ground state.", "The gap of a halide in r²SCAN is typically 25 to 35% too narrow, by our tests."], "caution": "The crystal's structure or ground state is in some doubt; see the notes after the results.", "structure": {"cell": {"a": 6.472, "b": 15.354, "c": 4.185, "beta": 125.24}, "sites": [["Ba", "4b", 0, 0.1666, 0], ["Hf", "2a", 0.4895, 0, 0.0736], ["F", "2a", 0.1767, 0, 0.0805], ["F", "2a", 0.6103, 0, 0.6642], ["F", "4b", 0.0032, 0.271, 0.4946], ["F", "4b", 0.2701, 0.4101, 0.305], ["F", "4b", 0.2982, 0.1046, 0.748]], "relaxed_in": "r²SCAN", "starting_structure": "a calculated one from the Alexandria database"}, "values": {"refractive_index_at_long_wavelengths": 1.55, "electronic_permittivity": 2.39, "refractive_index_at_589_nm": 1.56, "birefringence_at_long_wavelengths": 0.003, "birefringence_at_589_nm": 0.004, "abbe_number": 95, "onset_of_direct_absorption_at_1_per_μm_eV": 8.93, "onset_above_band_gap_eV": 0.17, "onset_of_direct_absorption_at_10_per_μm_eV": 9.91, "direct_absorption_at_589_nm_per_μm": 0, "efficiency_of_an_ideal_solar_cell_0.5_μm_thick_by_direct_absorption_percent": 0.0}, "ground_state": {"method": "r²SCAN", "program": "dft", "energy_above_hull_meV_per_atom": 59, "magnetic_order": "none"}, "notes_on_the_results": {"notes": ["Every transition is moved up by 1.54 eV, which makes the least direct gap 8.76 eV, as in HSE06. That is also its band gap.", "The transition across r²SCAN's least direct gap, at Γ, is weak: its Kane energy 2|p|²/m is 0.10 eV, as a mean over polarisations. The first transition at that point whose mean Kane energy is 1 eV or more lies 0.75 eV higher.", "Some polarisation reaches 1 per μm at 8.82 eV, and at 9.00 eV all of them do, a spread of 0.19 eV. The first polarisation lies along b and the last at 59° from c, 90° apart.", "Up to 16 eV, the mean ε₂, smoothed by 0.1 eV, has peaks of 3.4 at 11.9 eV and 3.5 at 13.2 eV.", "The remaining notes are on the crystal's structure and ground state.", "The crystal lies 59 meV per atom above another structure of this formula, one built by analogy with a form of Ba₂ZrF₈, in space group Pnma."]}, "run_times": {"this_property": ["HSE06 single point with band energies (11 atoms, 45 k-points, bands at 6 k-points): 16 s on 16 vCPUs (AMD EPYC).", "r²SCAN single point with independent-particle optics (11 atoms, 105 k-points, 107 bands, k·p interpolation between the k-points): 77 s on 4 vCPUs (AMD EPYC).", "r²SCAN single point with independent-particle optics (11 atoms, 105 k-points, 1 k-point for the optics, 42 empty bands): 29 s on 4 vCPUs (AMD EPYC).", "Together these used 11 vCPU-minutes."]}}